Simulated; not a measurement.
{"formula": "NaTlCoCl4", "space_group": "P2_1/m", "property": "relaxed structure and formation energy", "method": {"name": "r²SCAN+U+rVV10 (U = 2.3 eV on Co)", "program": "our DFT code", "known_error": "On oxides and halides with a U in our tests, it missed measured formation enthalpies by 0.03 eV per atom and volumes by 2% on average. Its competing phases and elements may have used any of our builds. Put on one zero, their energies agreed within 0.13 meV per atom in nine of ten, but about one magnetic run in fifty ended in another state."}, "notes": ["A learned potential took the relaxation's first steps, and DFT finished it. No distortion of lower symmetry was looked for, except any that an order of spins or orbitals brings, so the crystal may be unstable against one.", "The values with spin–orbit coupling rest on a further run, with no atom moved and the spins started along c. All the others leave it out. In our tests on six compounds, our DFT code and VASP differed by 0.01 eV per atom on average in the coupling's effect on the formation energy.", "The hull is built from a list of measured and predicted phases of these elements, in the same method. Most of those were relaxed by a learned potential and then loosely by DFT, which in a few left the potential's cell as it was.", "The energies of the metals with a U, and of O₂, F₂ and Cl₂, each have a shift that is fitted to measured formation enthalpies.", "A label such as Cl1 counts that element's sites, in the structure's order.", "The formation energy is relative to bcc Na, hcp Tl, Co's fitted energy and Cl₂'s fitted energy.", "Our list of phases has no other structure of this formula, so none was compared.", "Its gap is called direct or indirect in the zone of the magnetic cell, which is twice as large as the crystal's primitive cell and folds its bands.", "In our tests on five chlorides and bromides, the gap in r²SCAN with a U was up to 1.5 eV too narrow.", "r²SCAN+U+rVV10 can choose the wrong magnetic order, or give one to a crystal that really has none."], "caution": "Some of these results are doubtful; see the notes after them.", "values": {"formation_energy_eV_per_atom": -1.348, "energy_above_hull_meV_per_atom": 47, "band_gap_eV": 3.41, "gap_is_direct": false, "least_direct_gap_eV": 3.43, "density_g_per_cm3": 3.92, "volume_Å3_per_atom": 25.93, "magnetic_order": "antiferromagnetic", "kind_of_order_is_decided_in_this_method": true, "net_moment_μB_per_formula_unit": 0.0, "formation_energy_with_spin_orbit_eV_per_atom": -1.321, "band_gap_with_spin_orbit_eV": 3.39, "dimensions_of_bonding": 3, "is_polar": false, "nearest_neighbours_Å": {"Co–Cl": 2.26, "Na–Cl": 2.76, "Tl–Cl": 3.06}, "neighbours": {"Na": "6 Cl at 2.76 to 2.92 Å [NaCl₆ trigonal prism]", "Tl": "8 Cl at 3.06 to 3.59 Å [1 more Cl at 4.16 Å]", "Co": "4 Cl (1 at 2.26 and 3 at 2.27 Å) [CoCl₄ tetrahedron, angles 100 to 112°]", "Cl1": "1 Co at 2.26 Å, 1 Na at 2.76 Å and 1 Tl at 3.06 Å", "Cl2": "1 Co at 2.27 Å, 1 Na at 2.92 Å and 3 Tl (1 at 3.20 and 2 at 3.59 Å)", "Cl3": "1 Co at 2.27 Å, 2 Na at 2.87 and 2.91 Å and 2 Tl at 3.30 and 3.31 Å"}, "shortest_distances_of_other_pairs_Å": {"Na–Co": 3.43, "Tl–Co": 3.74}, "lowest_mixture_of_other_formulas": [{"formula": "TlCoCl3", "space_group": "Pnma", "share_of_atoms": 0.714, "formation_energy_eV_per_atom": -1.117, "structure_is_by_analogy": true}, {"formula": "NaCl", "space_group": "Fm-3m", "share_of_atoms": 0.286, "formation_energy_eV_per_atom": -2.091, "structure_is_from": "the Materials Project"}], "energy_above_that_mixture_meV_per_atom": 47}, "structure": {"cell": {"a": 6.614, "b": 6.828, "c": 8.443, "beta": 107.81}, "sites": [["Na", "2e", 0.2251, 0.25, 0.0578], ["Tl", "2e", 0.2446, 0.25, 0.5598], ["Co", "2e", 0.7731, 0.25, 0.1769], ["Cl", "2e", 0.5482, 0.25, 0.915], ["Cl", "2e", 0.5866, 0.25, 0.3618], ["Cl", "4f", -0.0053, 0.4957, 0.7794]], "relaxed_in": "r²SCAN+U+rVV10 (U = 2.3 eV on Co)", "before_relaxation": {"source": "a calculated one from the Alexandria database", "space_group": "P2_1/m", "cell": {"a": 6.832, "b": 7.089, "c": 8.547, "beta": 107.16}, "sites": [["Na", "2e", 0.2207, 0.25, 0.054], ["Tl", "2e", 0.2544, 0.25, 0.5651], ["Co", "2e", 0.7649, 0.25, 0.1755], ["Cl", "2e", 0.5531, 0.25, 0.9196], ["Cl", "2e", 0.5718, 0.25, 0.3486], ["Cl", "4f", 0.0137, 0.5042, 0.7791]]}}, "notes_on_the_results": {"notes": ["The lowest orders that were compared lie within 1 meV per magnetic atom of each other, so in this method the crystal would order only below about 10 K, if at all, unless other pairs of spins couple more strongly.", "Through its 6 Cl, Na shares faces with 2 Tl, edges with 2 Na and 2 Co, and corners with 6 Tl and 2 Co. Through its 8 Cl, Tl shares faces with 2 Na, edges with 4 Tl and 3 Co, and corners with 6 Na, 2 Tl and 2 Co. Through its 4 Cl, Co shares edges with 2 Na and 3 Tl, and corners with 2 Na and 2 Tl.", "Occupations of the d shells' natural orbitals, out of 1 for each spin, with U = 2.3 eV on Co: Co, majority 1.00 × 4, 0.99 and minority 0.99 × 2, 0.12 × 2, 0.10.", "The electrons with a U may settle in several states, and this is the lowest that a search found in this cell."]}, "run_times": {"relaxation_and_ground_state": ["The learned potential PET-OMat, first guess at the structure, which DFT may not use (14 atoms): 10 s on 4 vCPUs (AMD EPYC).", "Our DFT code, r²SCAN+U+rVV10 single point, 7 runs (14 atoms): from 12 s (24 k-points, light settings) to 38 s (24 k-points, spin-polarised) on 4 vCPUs (Intel Xeon), summing to 2.5 min.", "Our DFT code, r²SCAN+U+rVV10 single point, 11 runs (spin-polarised, light settings): from 10 s (14 atoms, 36 k-points) to 23 s (28 atoms, 16 k-points) on 16 vCPUs (Intel Xeon), summing to 3.0 min.", "Our DFT code, r²SCAN+U+rVV10 search for the lowest filling of the orbitals (14 atoms, 6 k-points, spin-polarised, light settings): 1.9 min on 4 vCPUs (Intel Xeon).", "Our DFT code, r²SCAN+U+rVV10 search for the lowest filling of the orbitals (28 atoms, 9 k-points, spin-polarised, light settings): 20 s on 16 vCPUs (Intel Xeon).", "Our DFT code, r²SCAN+U+rVV10 relaxation, 4 runs (spin-polarised): from 9 s (14 atoms, 24 k-points, 7 steps) to 28 s (28 atoms, 63 k-points, 2 steps) on 16 vCPUs, summing to 82 s.", "Our DFT code, r²SCAN+U+rVV10 single point with band energies, 4 runs (28 atoms, spin-polarised): from 17 s (12 k-points, bands at 16 k-points) to 1.9 min (63 k-points, bands at 61 k-points) on 16 vCPUs, summing to 4.2 min.", "Our DFT code, r²SCAN+U+rVV10+SOC single point with band energies (28 atoms, 12 k-points, bands at 16 k-points): 1.7 min on 16 vCPUs (Intel Xeon).", "Together these used 3.1 vCPU-hours."]}}